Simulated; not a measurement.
{"formula": "CuTa2(P2O7)3", "space_group": "P2_1/c", "property": "orbital make-up of the electronic states", "method": {"name": "r²SCAN+U (U = 3 eV on Cu), with Löwdin's projections of the states", "program": "our DFT code", "known_error": "In our tests on eleven compounds of Cr to Ni, VASP's U, which acts on other orbitals than our DFT code's, gave the d states 1 to 9 points more of the valence edge, in one made the lowest empty state another band's, and moved the d states' centre up by up to 0.4 eV and the anion's p down by up to 0.6 in the five where those were compared, while another choice of orbitals often changes a share by 10 to 60% of itself."}, "notes": ["Our DFT code projects the states on free atoms' orbitals, made orthogonal by Löwdin's method, and our own script averages over energy, so counts and shares are approximate.", "A shell's centre is the mean energy of the middle 80% of its filled states, over all its element's atoms, and its marks are the means around their 10% and 90% points. Its count includes its share of the bonds, so a formally empty shell has one too.", "Energies are from the valence-band top, and states are counted down to −12 eV. A shell may have gaps between its marks, so its centre is a mean and needn't be a level. Weight in a distant band can pull a mark far out, and the centre too.", "The U lowers the filled states of the shell that it acts on and raises the empty ones, so these figures depend on its size.", "The shares of the highest filled and the lowest empty state are means over any states that are degenerate with them. Those within 0.3 eV can differ, since a flatter band nearby can outweigh that state.", "The rest of the states lies in shells that aren't named, such as most elements' outer s, or in no orbital, as between the atoms. Most metals' empty p shells aren't projected on, so their neighbours' counts and shares take in part of that weight.", "These states are calculated without spin–orbit coupling, which would split Ta 5d.", "The remaining notes are on the crystal's structure and ground state.", "In our tests on ten oxides and oxychlorides of divalent Cu, the gap in r²SCAN with a U missed measured ones by 0.4 eV on average, and was from 1.0 too narrow to 0.4 too wide.", "r²SCAN+U can choose the wrong magnetic order, or give one to a crystal that really has none."], "caution": "Some of these results are doubtful; see the notes after them.", "values": {"filled_shells": {"Cu 3d": {"electrons_per_atom": 9.1, "centre_eV": -2.78, "lower_mark_eV": -5.2, "upper_mark_eV": -0.7}, "Ta 5d": {"electrons_per_atom": 2.3, "centre_eV": -5.72, "lower_mark_eV": -9.1, "upper_mark_eV": -2.9}, "P 3p": {"electrons_per_atom": 1.1, "centre_eV": -6.25, "lower_mark_eV": -10.0, "upper_mark_eV": -2.4}, "O 2p": {"electrons_per_atom": 5.0, "centre_eV": -3.83, "lower_mark_eV": -8.0, "upper_mark_eV": -1.2}}, "shares_within_0.3_eV_of_the_valence_band_top_percent": {"Cu 3d": 51, "O 2p": 42, "P 3p": 2, "the rest": 5}, "shares_within_0.3_eV_of_the_conduction_band_bottom_percent": {"Cu 3d": 74, "O 2p": 13, "Ta 5d": 4, "P 3p": 2, "the rest": 7}, "shares_of_the_highest_filled_state_percent": {"Cu 3d": 49, "O 2p": 43, "P 3p": 2, "the rest": 5}, "shares_of_the_lowest_empty_state_percent": {"Cu 3d": 67, "Ta 5d": 12, "O 2p": 10, "P 3p": 4, "the rest": 8}, "other_spins_edge_below_the_valence_band_top_eV": 0.48, "other_spins_edge_above_the_conduction_band_bottom_eV": 0.64, "top_and_bottom_have_opposite_spins": false}, "structure": {"cell": {"a": 6.536, "b": 7.831, "c": 16.704, "beta": 112.79}, "sites": [["Cu", "2a", 0, 0, 0], ["Ta", "4e", 0.2934, 0.0254, 0.3336], ["P", "4e", 0.1872, 0.6026, 0.3361], ["P", "4e", 0.2051, 0.1193, 0.519], ["P", "4e", 0.4374, 0.6039, 0.6648], ["O", "2c", 0, 0, 0.5], ["O", "4e", -0.0102, 0.0828, 0.258], ["O", "4e", 0.1514, 0.4912, 0.3998], ["O", "4e", 0.1638, 0.2106, 0.0476], ["O", "4e", 0.2051, 0.7043, 0.8562], ["O", "4e", 0.2468, 0.1146, 0.4343], ["O", "4e", 0.2658, 0.6306, 0.5769], ["O", "4e", 0.3454, 0.576, 0.7356], ["O", "4e", 0.3973, 0.027, 0.5897], ["O", "4e", 0.4161, 0.5632, 0.3257], ["O", "4e", 0.3956, 0.2467, 0.3073]], "relaxed_in": "r²SCAN+U (U = 3 eV on Cu)", "starting_structure": "a guess, made by putting other elements into another crystal's structure, and relaxing or resizing it with learned potentials"}, "ground_state": {"method": "r²SCAN+U", "program": "our DFT code", "energy_above_hull_meV_per_atom": 0, "magnetic_order": "ferromagnetic", "kind_of_order_is_decided_in_this_method": false}, "notes_on_the_results": {"notes": ["What a shell has below the lowest energy that is counted, as in the 2s bands of N, O and F, is left out, so its count can be short. That limit may run through a band here, so the marks and centres of P 3p may depend on it.", "The remaining notes are on the crystal's structure and ground state.", "The magnetic order is undecided, since the lowest states are too close to rank with confidence.", "The electrons with a U may settle in several states, and this is the lowest that a search found in this cell."]}, "run_times": {"this_property": ["Our DFT code, r²SCAN+U single point with density of states (60 atoms, 48 k-points, 252-point k-mesh for the density of states, spin-polarised): 11 min on 16 vCPUs (Intel Xeon)."]}}